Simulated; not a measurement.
{"formula": "YTaCo4B4", "space_group": "P4/mmm", "property": "plasma frequency and Fermi velocity", "method": {"name": "r²SCAN", "program": "The DFT code and BoltzTraP2 26.3.1", "known_error": "In our tests on 28 metals, its plasma frequencies missed the measured ones by 13% in the median and were mostly too high, most of all in the magnets Fe and FeSn, at 1.7 and 2.6 times the measured."}, "notes": ["BoltzTraP2 interpolated the bands from 192 irreducible k-points. The sums over the Fermi surface are at 300 K, without spin–orbit coupling. The plasma frequency is Drude's, unscreened. All electrons are taken to have one mean free path λ, which isn't calculated. Correlations that make electrons heavier are left out.", "The remaining notes are on the crystal's structure and ground state.", "r²SCAN puts the magnetic metals Cr, Fe and Co too low in energy beside many of their compounds, so one that has been made can seem unstable, most of all where that element is among its competing phases."], "structure": {"cell": {"a": 3.449, "c": 8.882}, "sites": [["Y", "1a", 0, 0, 0], ["Ta", "1d", 0.5, 0.5, 0.5], ["Co", "4i", 0, 0.5, 0.2695], ["B", "2g", 0, 0, 0.3951], ["B", "2h", 0.5, 0.5, 0.161]], "relaxed_in": "r²SCAN", "starting_structure": "a calculated one, made by putting other elements into a structure from the Materials Project or the Crystallography Open Database and relaxing it with the learned potential PET-OMat"}, "values": {"plasma_frequency_eV": 3.92, "rms_fermi_velocity_1e5_m_per_s": 3.55, "resistivity_times_mean_free_path_1e-16_ohm_m2": 12.1, "lowest_plasma_frequency_eV": 3.76, "highest_plasma_frequency_eV": 4.22, "resistivity_times_mean_free_path_along_best_axis_1e-16_ohm_m2": 10.7, "resistivity_times_mean_free_path_along_worst_axis_1e-16_ohm_m2": 13.0}, "ground_state": {"method": "r²SCAN", "program": "dft", "energy_above_hull_meV_per_atom": 40, "magnetic_order": "none"}, "notes_on_the_results": {"notes": ["The plasma frequency is 3.76 eV in the ab plane and 4.22 along c, with a root mean square of 3.92. On their own k-mesh, these sums have 0.49 states per eV and atom at the Fermi level.", "The resistivity times λ is 13.0 × 10⁻¹⁶ Ω m² in the ab plane and 10.7 along c, with a harmonic mean of 12.1."]}, "run_times": {"this_property": ["r²SCAN single point with band energies (10 atoms, 384 k-points, bands at 84 k-points): 14 s on 4 vCPUs (AMD EPYC).", "r²SCAN single point with band energies, 2 runs (10 atoms, 384 k-points): 6 s (bands at 192 k-points) and 9 s (bands at 320 k-points) on 16 vCPUs (AMD EPYC).", "BoltzTraP2, band interpolation and Boltzmann transport, 2 runs (10 atoms, 7 bands): 3 s (84 irreducible k-points) and 3 s (192 irreducible k-points) on 4 vCPUs (AMD EPYC).", "Together these used 5.3 vCPU-minutes."]}}